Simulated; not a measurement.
{"formula": "TlHSeO4", "space_group": "P2_1/m", "property": "effective masses", "method": {"name": "r²SCAN without spin–orbit coupling or phonons, as the bare bands' conductivity masses, averaged over each edge's carriers at 300 K", "program": "The DFT code and BoltzTraP2 26.3.1", "known_error": "In our tests against HSE06 with spin–orbit coupling, r²SCAN's mean masses were 8% off for the electrons of 12 semiconductors and 13% off for the holes of nine, which were mostly too light."}, "notes": ["A carrier's mass is the harmonic mean over directions.", "The distance to the next band is the least at one k-point, among the states within 0.1 eV of the edge.", "Spin–orbit coupling on its heavy atoms can change the masses markedly.", "Coordinates of k are in the reciprocal axes of the conventional cell.", "The remaining notes are on the crystal's structure and ground state.", "The gap in r²SCAN is typically 20 to 30% too narrow, by our tests."], "caution": "The crystal's structure or ground state is in some doubt; see the notes after the results.", "values": {"electron_mass_mₑ": 0.64, "electron_masses_by_direction_mₑ": {"at 8° from [10−1]": 0.51, "along b": 0.65, "at 22° from [101]": 0.86}, "electron_density_of_states_mass_mₑ": 0.74, "effective_density_of_conduction_states_at_300_K_per_cm3": 1.6e+19, "conduction_bottom_at": "zone-boundary point k = (0.5, 0, 0)", "distance_to_the_next_conduction_band_eV": 0.0, "hole_mass_mₑ": 2.1, "hole_masses_by_direction_mₑ": {"along a": 1.4, "along b": 1.5, "normal to the ab plane": 21}, "hole_density_of_states_mass_mₑ": 6.4, "effective_density_of_valence_states_at_300_K_per_cm3": 4e+20, "valence_top_at": "near k = (0, 0.42, 0.5)", "distance_to_the_next_valence_band_eV": 0.0}, "structure": {"cell": {"a": 5.386, "b": 5.859, "c": 6.931, "beta": 99.97}, "sites": [["Tl", "2e", 0.5012, 0.25, 0.7155], ["H", "2a", 0, 0, 0], ["Se", "2e", 0.9853, 0.25, 0.273], ["O", "2e", 0.2932, 0.25, 0.3181], ["O", "2e", 0.8501, 0.25, 0.4631], ["O", "4f", 0.1162, 0.5221, 0.8674]], "relaxed_in": "r²SCAN", "starting_structure": "a calculated one, made by putting other elements into a structure from the Materials Project or the Crystallography Open Database and relaxing it with the learned potential PET-OMat"}, "ground_state": {"method": "r²SCAN", "program": "dft", "energy_above_hull_meV_per_atom": 27, "magnetic_order": "none"}, "notes_on_the_results": {"notes": ["The remaining notes are on the crystal's structure and ground state.", "Another structure of this formula, one built by analogy with a form of GaHSeO₄, in space group Pnma, lies 23 meV per atom below the crystal."]}, "run_times": {"this_property": ["r²SCAN single point with band energies, 5 runs (14 atoms, 40 k-points): from 6 s (bands at 320 k-points) to 22 s (bands at 258 k-points) on 16 vCPUs, summing to 62 s.", "r²SCAN single point with band energies, 2 runs (14 atoms, 40 k-points): 9 s (bands at 5 k-points) and 12 s (bands at 1 k-point) on 4 vCPUs (Intel Xeon).", "BoltzTraP2, band interpolation and Boltzmann transport (14 atoms, 4 bands, 574 irreducible k-points): 24 s on 4 vCPUs (Intel Xeon).", "Together these used 20 vCPU-minutes."]}}